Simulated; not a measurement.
{"formula": "Ca2ScPaN4", "space_group": "P2/m", "property": "band gap", "method": {"name": "HSE06, without phonons or spin–orbit coupling, but for the values that name the coupling", "program": "dft", "known_error": "In our three tests on gaps that end in an empty f level, HSE06 without spin–orbit coupling lay 0 to 1.1 eV above the measured optical gap."}, "notes": ["The change that spin–orbit coupling makes to the gap is from HSE06 made self-consistent with it.", "Coordinates of k are in the reciprocal axes of the conventional cell.", "The remaining notes are on the crystal's structure and ground state.", "Few compounds of Pa have been made, so a missing competing phase is likelier than usual."], "values": {"band_gap_eV": 2.06, "gap_type": "indirect", "valence_top_at": "zone-boundary point k = (0.5, 0.5, −0.5)", "conduction_bottom_at": "Γ", "least_direct_gap_eV": 2.22, "least_direct_gap_at": "zone-boundary point k = (0.5, 0.5, −0.5)", "band_gap_with_spin_orbit_eV": 1.92, "least_direct_gap_with_spin_orbit_eV": 2.08}, "structure": {"cell": {"a": 5.838, "b": 3.473, "c": 5.945, "beta": 108.44}, "sites": [["Ca", "1a", 0, 0, 0], ["Ca", "1e", 0.5, 0.5, 0], ["Sc", "1f", 0, 0.5, 0.5], ["Pa", "1g", 0.5, 0, 0.5], ["N", "2m", 0.2453, 0, 0.7153], ["N", "2n", 0.2597, 0.5, 0.2832]], "relaxed_in": "r²SCAN", "starting_structure": "a calculated one from the Alexandria database"}, "ground_state": {"method": "r²SCAN", "program": "dft", "energy_above_hull_meV_per_atom": 52, "band_gap_eV": 1.35, "band_gap_with_spin_orbit_eV": 1.21, "magnetic_order": "none"}, "run_times": {"this_property": ["HSE06 single point with band energies, 2 runs (8 atoms, bands at 1 k-point): 23 s (45 k-points) and 49 s (128 k-points) on 16 vCPUs (Intel Xeon).", "HSE06+SOC single point with band energies (8 atoms, 45 k-points, bands at 1 k-point): 2.1 min on 16 vCPUs (Intel Xeon).", "Together these used 53 vCPU-minutes."]}}